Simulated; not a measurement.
{"formula": "LiV2O4", "space_group": "Fd-3m", "property": "magnetic ground state among collinear orders", "method": {"name": "r²SCAN", "program": "dft", "known_error": "On oxides and halides that come out as metals without a U in our tests, it told rightly whether a magnet has a net moment or is an antiferromagnet in 25 of 44, and gave moments to 32 of 38 that have no magnetic order. Its competing phases and elements may have used any of our builds. Put on one zero, their energies agreed within 0.13 meV per atom in nine of ten, but about one magnetic run in fifty ended in another state."}, "notes": ["The moments are spins alone, and a site's is that within a sphere whose radius is about 0.4 of its atom's shortest bond.", "The polarisation is averaged over about 0.1 eV.", "Without a U, r²SCAN can turn an insulating oxide or halide with moments into a metal.", "r²SCAN can give a metal moments that are too large, or that the real one lacks, and can choose the wrong order."], "caution": "Some of these results are doubtful; see the notes after them.", "values": {"magnetic_order": "ferromagnetic", "kind_of_order_is_decided_in_this_method": true, "net_moment_μB_per_formula_unit": 3.0, "magnetisation_T": 0.51, "site_moments_μB": {"V": 1.17}, "spin_polarisation_at_fermi_level_percent": 99, "whole_band_gap_of_the_insulating_spin_eV": 2.91, "list_of_orders": [{"order": "parallel spins", "energy_meV_per_magnetic_atom": 0}, {"order": "spins opposed in 1/4 of the V–V pairs at 2.90 Å and half at 5.03 Å", "energy_meV_per_magnetic_atom": 24}, {"order": "spins opposed in 1/3 of the V–V pairs at 2.90 Å and 2/3 at 5.03 Å", "energy_meV_per_magnetic_atom": 30}, {"order": "spins opposed in 2/3 of the V–V pairs at 2.90 Å and 2/3 at 5.03 Å", "energy_meV_per_magnetic_atom": 98}]}, "structure": {"origin_choice": 2, "cell": {"a": 8.211}, "sites": [["Li", "8a", 0.125, 0.125, 0.125], ["V", "16d", 0.5, 0.5, 0.5], ["O", "32e", 0.2604, 0.2604, 0.2604]], "relaxed_in": "r²SCAN", "starting_structure": "a measured one from the Crystallography Open Database"}, "measured": ["Measurements find no magnetic order, down to 0.03 K, by nuclear magnetic resonance, on a polycrystal (Kaps et al., arXiv:cond-mat/0004493, 2000)."], "ground_state": {"method": "r²SCAN", "program": "dft", "energy_above_hull_meV_per_atom": 12}, "notes_on_the_results": {"notes": ["By their coarse meshes of k-points, the list's energies can be several meV off.", "This is the lowest state found from six collinear starts. The list's distances and energies, per V, are from rougher runs with fewer k-points, on the structure relaxed from parallel spins. With the two compared states relaxed and with the full k-points, the best other state lies 7.7 meV per V higher. The gap depends on the magnetic order: on the k-points of the final runs in r²SCAN, an order with opposed spins at +7.7 meV per V has a gap of about 0.4 eV, where the given order has none. The list leaves out further states, from +105 up.", "The V ions lie on a symmetry axis and, by a rough count from the net moment, may have their d level partly filled, and no run started from a Jahn–Teller distortion that alternates from ion to ion. So r²SCAN could have missed a gap that needs such a distortion, or an order of the orbitals or charges.", "It is a half-metal, with its gap in the minority spin."]}}